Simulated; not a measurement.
{"formula": "ZnC8O4F4·4H2O", "space_group": "P-1", "property": "electronic permittivity and Born charges", "method": {"name": "HSE06 perturbation theory, with the ions held, on the structure from r²SCAN+rVV10", "program": "dft", "known_error": "In our tests of HSE06 on 19 crystals without moments, the electronic permittivity was typically 2% from the measured one, and at worst 35% too low, but no tested crystal was molecular or hydrogen-bonded."}, "notes": ["The indices and the reflectance, at normal incidence, hold well below the gap and above the vibrations, and the polarisability is by Clausius and Mossotti's relation. A single permittivity is a mean over directions, and the single index and the reflectance follow from the mean electronic permittivity. The principal indices are listed lowest first, and the birefringence is their spread.", "Tensors have x along a and y in the plane of a and b, and a Born tensor is that of the atom at its site's listed position, with a row for each direction of the field. An element's sites are numbered in the structure's order.", "The structure's stability wasn't tested in HSE06.", "The remaining notes are on the crystal's structure and ground state.", "The gap in r²SCAN+rVV10 is typically 20 to 30% too narrow, by our tests."], "values": {"electronic_permittivity": 2.55, "refractive_index": 1.6, "principal_refractive_indices": [1.458, 1.606, 1.713], "birefringence": 0.256, "reflectance_below_the_gap": 0.053, "electronic_polarisability_Å3_per_formula_unit": 21.8, "electronic_permittivity_tensor": [[2.49, 0.1, -0.38], [0.1, 2.55, 0.07], [-0.38, 0.07, 2.6]], "born_charges_e": [{"site": "Zn", "mean": 2.39, "tensor": [[2.26, 0.26, -0.27], [0.3, 2.33, -0.3], [-0.2, -0.21, 2.59]]}, {"site": "H1", "mean": 0.58, "tensor": [[0.36, -0.18, 0], [-0.14, 0.99, 0.08], [-0.01, 0.13, 0.4]]}, {"site": "H2", "mean": 0.74, "tensor": [[1.07, 0.21, -0.56], [0.05, 0.29, -0.01], [-0.6, -0.24, 0.84]]}, {"site": "H3", "mean": 0.52, "tensor": [[0.42, -0.09, -0.08], [-0.05, 0.49, 0.22], [-0.05, 0.08, 0.66]]}, {"site": "H4", "mean": 0.61, "tensor": [[0.8, -0.3, -0.05], [-0.49, 0.64, -0.05], [0.12, -0.12, 0.4]]}, {"site": "C1", "mean": 1.98, "tensor": [[1.49, -0.57, -1.05], [-0.36, 2.56, -0.28], [-1.06, -0.42, 1.9]]}, {"site": "C2", "mean": -0.3, "tensor": [[-0.37, 0, 0.34], [-0.02, -0.1, 0.03], [0.42, 0.07, -0.45]]}, {"site": "C3", "mean": 0.66, "tensor": [[0.92, 0.56, -0.13], [0.91, 0.96, -0.3], [0.04, 0.17, 0.09]]}, {"site": "C4", "mean": 0.69, "tensor": [[0.15, 0.28, 0.18], [-0.17, 0.97, 0.96], [-0.13, 0.53, 0.95]]}, {"site": "O1", "mean": -1.52, "tensor": [[-1.44, 0.58, 0.7], [0.51, -1.84, -0.41], [0.57, -0.24, -1.29]]}, {"site": "O2", "mean": -1.51, "tensor": [[-1.23, -0.01, 0.52], [-0.09, -1.94, 0.75], [0.58, 0.73, -1.37]]}, {"site": "O3", "mean": -1.09, "tensor": [[-1.04, 0.14, -0.1], [0.28, -1.18, -0.04], [-0.2, -0.04, -1.03]]}, {"site": "O4", "mean": -1.15, "tensor": [[-1.22, 0.06, 0.34], [0.19, -1.04, -0.05], [0.33, 0.21, -1.2]]}, {"site": "F1", "mean": -0.66, "tensor": [[-0.78, -0.69, 0.03], [-0.68, -0.99, 0.01], [0.05, -0.04, -0.21]]}, {"site": "F2", "mean": -0.74, "tensor": [[-0.26, -0.13, -0.01], [-0.06, -0.98, -0.76], [0.05, -0.72, -0.99]]}]}, "structure": {"cell": {"a": 5.04, "b": 6.481, "c": 8.954, "alpha": 73.26, "beta": 91.04, "gamma": 74.15}, "sites": [["Zn", "1a", 0, 0, 0], ["H", "2i", 0.1604, 0.1773, 0.209], ["H", "2i", 0.1853, 0.5916, 0.0847], ["H", "2i", 0.3138, 0.6596, 0.9277], ["H", "2i", 0.4225, -0.0049, 0.1815], ["C", "2i", 0.1843, 0.3673, 0.7638], ["C", "2i", 0.3421, 0.438, 0.6265], ["C", "2i", 0.3838, 0.3272, 0.513], ["C", "2i", 0.4593, 0.6134, 0.6087], ["O", "2i", 0.0204, 0.5201, 0.8052], ["O", "2i", 0.2283, 0.1586, 0.8269], ["O", "2i", 0.2207, 0.0366, 0.1837], ["O", "2i", 0.2927, 0.6925, 0.0263], ["F", "2i", 0.2669, 0.165, 0.5168], ["F", "2i", 0.4297, 0.7276, 0.7135]], "relaxed_in": "r²SCAN+rVV10", "starting_structure": "a measured one from the Crystallography Open Database"}, "ground_state": {"method": "r²SCAN+rVV10", "program": "dft", "energy_above_hull_meV_per_atom": 202, "magnetic_order": "none"}, "notes_on_the_results": {"notes": ["The remaining notes are on the crystal's structure and ground state.", "Its volume ends 8% smaller than in the measured structure from which it began. The calculation leaves out thermal and zero-point expansion."]}, "run_times": {"this_property": ["HSE06 single point (29 atoms, 12 k-points): 11 s on 16 vCPUs (AMD EPYC).", "HSE06 DFPT permittivity and Born charges with their ground state (29 atoms, 12 k-points, further k-points of its own for the field's response): 62 s on 16 vCPUs (AMD EPYC).", "Together these used 19 vCPU-minutes."]}}